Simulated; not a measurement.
{"material": "amorphous Al₆₉Zr₁₆Ti₁₀Hf₅ oxide", "family": "amorphous high-κ oxides", "design": {"base": "Al", "second": "Zr", "second_percent": 16, "third": "Hf", "third_percent": 5, "fourth": "Ti", "fourth_percent": 10, "nitrogen": 0}, "nominal_atomic_percent": {"Al": 25.99, "Hf": 1.88, "O": 62.34, "Ti": 3.77, "Zr": 6.03}, "method": "One cell of this glass, which learned potentials quenched from the melt and DFT then relaxed. One cell's values scatter about the glass's. Springs kept the hot anions from pairing. So fast a quench leaves more disorder than a real glass has, and the composition may really crystallise or unmix. VASP then calculated the cells in r²SCAN+rVV10 at one k-point, without spin. A cell counts as relaxed if no force is over 0.15 eV/Å. A learned potential proposes how the ions follow a strain or a field, and directions in which it slides are pinned. That can leave one cell's modulus a fifth too high. The moduli are Voigt's averages, an upper bound. Neighbours are counted within 1.32 times the cation's usual distance to its three nearest anions, and their means are over the cations. The mean bond length averages each kind of bond's median. The formation energy is from the elements' crystals and molecules, whose runs had their own cutoff and k-meshes, with no correction. The electrons' responses are plain r²SCAN's. The spectrum is of independent electrons on a finer mesh, with the empty bands raised by HSE06's shift. Tauc's line is fitted where α is 30,000 to 200,000 per cm, and no gap is given where it ends well below the cells' lowest transitions. The index is at 633 nm, from ε∞ in a finite field, with that spectrum's dispersion.", "check_against_measurements": {"summary": "Against measurements on dense films and bulk glasses of oxides and oxynitrides, this method's mean error, and its root-mean-square error in a change, were: density 1% low and 5% (45 cases); Young's modulus 18% low and 21% (29 cases); index 1% high and 3% (34 cases); dielectric constant κ 3% low and 37% (76 cases); Tauc gap 13% low and 23% (31 cases, and 1 with no value). Over amorphous materials of all sorts, they were 1% high and 2% for 50 bond lengths, and 1% high and 13% for 53 coordination numbers. No formation energy or thermal conductivity was compared.", "properties": {"density": {"bar": "met", "least_change_taken_as_resolved": "12%"}, "Young's modulus": {"bar": "missed, with an error in a change of 21% (23% among films), against a bar of 11% and 64% for predicting no change", "least_change_taken_as_resolved": "26%"}, "refractive index": {"bar": "missed, with an error in a change of 4.1% among films, against a bar of 3.5% and 19% for predicting no change", "least_change_taken_as_resolved": "7%"}, "dielectric constant κ": {"bar": "missed, with an error in a change of 37% (45% among films), against a bar of 15% and 90% for predicting no change", "least_change_taken_as_resolved": "57%"}, "Tauc gap": {"bar": "missed, with an error in a change of 23%, against a bar of 9% and 39% for predicting no change", "least_change_taken_as_resolved": "26%"}, "mean bond length": {"bar": "missed, with an error in a change of 2.7% among films, against a bar of 2% and 22% for predicting no change", "least_change_taken_as_resolved": "4%"}, "mean coordination number": {"bar": "missed, with an error in a change of 13% (15% among films), against a bar of 10% and 69% for predicting no change", "least_change_taken_as_resolved": "17%"}}}, "atoms_in_the_cell": {"Al": 26, "Hf": 2, "O": 63, "Ti": 4, "Zr": 6}, "density_g_per_cm3": 4.142, "youngs_modulus_gpa": 152.389, "mean_coordination": 5.158, "mean_bond_length_angstrom": 1.913, "formation_energy_ev_per_atom": -3.333, "static_dielectric_constant": 12.77, "refractive_index": 1.883, "tauc_gap_ev": 4.425, "bulk_modulus_gpa": 120.629, "shear_modulus_gpa": 59.091, "electronic_dielectric_constant": 3.451, "hse06_gap_between_levels_at_gamma_ev": 4.526, "failures": [], "structure_from_the_learned_potential": {"cubic_cell_side_angstrom": 10.438, "positions_angstrom": {"Al": [[0.851, 3.456, 5.57], [5.008, 0.853, 2.833], [0.236, 5.558, 3.813], [0.144, 2.945, 2.574], [8.759, 0.787, 8.2], [6.836, 8.725, 6.412], [2.83, 1.731, 0.677], [6.832, 1.021, 5.809], [8.048, 5.874, 8.012], [8.54, 3.705, 4.877], [9.728, 8.188, 9.351], [7.963, 1.03, 3.191], [1.26, 10.092, 10.015], [7.893, 6.652, 4.836], [1.987, 2.1, 8.136], [10.097, 7.066, 6.59], [7.896, 3.298, 9.854], [2.651, 6.097, 5.811], [4.524, 9.72, 7.591], [3.754, 2.046, 5.863], [2.456, 7.502, 8.681], [1.824, 8.812, 6.194], [9.013, 0.712, 0.744], [0.012, 4.971, 9.109], [4.691, 6.159, 1.68], [4.412, 9.689, 0.101]], "Hf": [[1.988, 0.78, 3.58], [6.42, 8.656, 2.82]], "O": [[1.047, 0.962, 8.971], [5.741, 8.259, 7.76], [3.203, 2.506, 9.568], [5.277, 4.687, 2.455], [2.976, 8.879, 7.504], [1.521, 10.373, 5.363], [4.3, 2.023, 1.551], [10.413, 10.122, 0.775], [5.084, 0.06, 9.142], [1.48, 6.812, 6.98], [2.916, 6.578, 1.661], [4.234, 5.353, 5.542], [2.574, 7.694, 4.958], [4.442, 3.739, 7.71], [1.543, 5.017, 4.908], [7.229, 1.57, 7.602], [1.237, 3.8, 8.583], [9.365, 10.253, 3.879], [8.08, 10.016, 6.225], [6.425, 0.082, 3.854], [1.261, 9.409, 2.829], [1.72, 5.989, 9.754], [2.815, 10.401, 0.377], [5.402, 9.906, 1.509], [9.981, 5.198, 0.389], [5.614, 10.209, 6.299], [3.627, 1.057, 7.349], [6.699, 7.97, 4.805], [8.728, 4.337, 8.697], [5.526, 2.512, 5.964], [3.643, 9.989, 3.201], [7.529, 4.252, 0.89], [8.892, 9.633, 8.923], [9.453, 7.716, 0.598], [3.699, 6.273, 8.073], [4.792, 7.484, 3.005], [6.13, 7.085, 0.975], [9.201, 1.895, 2.073], [0.697, 2.333, 4.194], [7.23, 4.945, 5.101], [9.713, 6.602, 4.891], [9.824, 6.567, 8.345], [0.55, 6.938, 2.655], [6.342, 5.415, 7.679], [0.044, 8.784, 6.493], [1.21, 4.441, 2.228], [7.55, 6.73, 9.478], [8.095, 7.282, 2.843], [1.501, 1.875, 1.815], [1.073, 8.486, 9.346], [9.912, 1.253, 6.905], [8.05, 10.012, 1.796], [2.196, 2.764, 6.432], [6.545, 2.058, 2.484], [4.551, 5.245, 0.001], [9.743, 4.023, 6.093], [8.144, 7.125, 6.667], [7.983, 2.018, 4.766], [3.717, 1.727, 4.161], [9.468, 4.275, 3.413], [3.942, 8.1, 9.892], [8.718, 1.732, 9.791], [6.164, 2.825, 9.93]], "Ti": [[5.8, 3.326, 1.453], [1.162, 5.88, 1.207], [9.88, 10.399, 5.703], [5.586, 4.516, 6.242]], "Zr": [[2.85, 8.133, 3.039], [3.193, 4.582, 9.109], [8.066, 6.219, 0.98], [9.823, 8.842, 2.338], [5.472, 6.848, 9.196], [5.363, 1.948, 8.334]]}}, "structure_relaxed_by_dft": {"cubic_cell_side_angstrom": 10.4, "positions_angstrom": {"Al": [[0.907, 3.436, 5.496], [5.145, 0.682, 2.609], [0.357, 5.51, 3.804], [0.096, 2.915, 2.515], [8.489, 0.671, 8.13], [6.907, 8.692, 6.353], [2.72, 1.67, 0.538], [6.714, 1.144, 5.81], [7.991, 5.849, 7.956], [8.582, 3.634, 4.863], [9.674, 8.162, 9.369], [7.976, 0.959, 3.143], [1.335, 10.011, 10.061], [7.952, 6.589, 4.739], [0.936, 2.133, 8.048], [10.046, 7.091, 6.554], [7.903, 3.275, 9.911], [2.784, 6.132, 5.914], [4.57, 9.71, 7.409], [3.662, 2.349, 6.084], [2.417, 7.491, 8.549], [1.802, 8.804, 6.133], [8.957, 0.518, 0.581], [10.343, 5.058, 9.17], [4.611, 6.148, 1.578], [4.395, 9.516, 0.023]], "Hf": [[2.097, 0.971, 3.585], [6.492, 8.526, 2.77]], "O": [[1.42, 1.21, 9.435], [5.731, 8.196, 7.642], [3.512, 2.673, 9.702], [5.072, 4.627, 2.332], [2.987, 8.897, 7.419], [1.45, 0.012, 5.364], [4.212, 1.867, 1.602], [0.051, 10.022, 0.825], [5.065, 10.39, 9.078], [1.429, 6.924, 6.911], [2.887, 6.715, 1.591], [4.326, 5.385, 5.367], [2.656, 7.704, 4.95], [4.265, 3.612, 7.411], [1.628, 5.0, 4.99], [7.037, 1.622, 7.598], [1.024, 3.758, 8.767], [9.279, 10.107, 3.958], [8.173, 10.061, 6.49], [6.477, 10.395, 3.701], [1.318, 9.443, 2.926], [1.652, 6.001, 9.665], [2.861, 10.214, 0.509], [5.401, 9.708, 1.419], [9.929, 5.097, 0.488], [5.736, 10.079, 6.12], [3.892, 1.001, 7.163], [6.824, 7.952, 4.738], [8.655, 4.368, 8.739], [5.577, 2.606, 5.653], [3.757, 10.121, 3.365], [7.483, 4.239, 0.971], [8.773, 9.661, 9.205], [9.62, 7.563, 0.627], [3.548, 6.176, 7.777], [4.821, 7.425, 2.981], [6.09, 6.994, 0.917], [9.172, 1.769, 1.988], [0.522, 2.254, 4.202], [7.295, 4.906, 5.025], [9.745, 6.52, 4.89], [9.769, 6.592, 8.321], [0.624, 6.95, 2.733], [6.301, 5.315, 7.627], [10.394, 8.822, 6.372], [1.223, 4.51, 2.281], [7.53, 6.772, 9.401], [8.123, 7.125, 2.813], [1.51, 1.941, 1.817], [1.036, 8.548, 9.179], [10.006, 1.225, 7.281], [8.083, 9.819, 1.751], [1.933, 2.665, 6.669], [6.539, 1.993, 2.432], [4.408, 5.295, 10.223], [9.75, 3.902, 6.125], [8.128, 7.094, 6.616], [8.05, 1.915, 4.775], [3.287, 2.232, 4.411], [9.483, 4.238, 3.419], [3.887, 7.978, 9.713], [8.687, 1.712, 9.708], [6.193, 2.791, 9.997]], "Ti": [[5.664, 3.225, 1.443], [1.144, 5.946, 1.215], [9.915, 0.099, 5.655], [5.636, 4.476, 6.043]], "Zr": [[2.95, 8.225, 3.062], [3.052, 4.485, 8.938], [8.043, 6.151, 0.952], [9.905, 8.782, 2.387], [5.454, 6.757, 9.06], [5.169, 1.953, 8.485]]}}, "run_times": ["melt and quench on the learned potential PET-MAD-S 1.6 (with VASP's single points, to correct its pressure), 6 runs (98 to 101 atoms): 6,906 to 7,169 s each on 4 vCPUs (AMD EPYC).", "r²SCAN+rVV10 relaxation in VASP, 6 runs (98 to 101 atoms): 237 to 1,777 s each on 16 vCPUs (AMD EPYC, Intel Xeon).", "r²SCAN response to a field in VASP, 4 runs (98 to 101 atoms): 913 to 1,598 s each on 16 vCPUs (AMD EPYC).", "r²SCAN+rVV10 force constants in VASP, 4 runs (98 to 101 atoms): 616 to 815 s each on 16 vCPUs (AMD EPYC).", "r²SCAN+rVV10 elastic constants in VASP, 6 runs (98 to 101 atoms): 742 to 9,759 s each on 16 vCPUs (AMD EPYC, Intel Xeon).", "HSE06 levels in VASP, 4 runs (98 to 101 atoms): 131 to 188 s each on 16 vCPUs (AMD EPYC).", "r²SCAN optical spectrum in VASP, 4 runs (98 to 101 atoms): 466 to 999 s each on 16 vCPUs (AMD EPYC, Intel Xeon)."]}